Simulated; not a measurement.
{"formula": "SrRh2O6", "space_group": "P-31m", "property": "dielectric response", "method": {"name": "PBEsol+U (U = 3.5 eV on Rh) perturbation theory, at 0 K, in its magnetic order and averaged over that order's domains", "program": "dft", "known_error": "In our tests of PBEsol on magnetic insulators, nearly all with a U, the electronic permittivity was typically 17% above the measured one (17 crystals, whose mean errors ran from 5 to 40%), and the static one typically 15% off, mostly too high, and at worst by about 43% (19, many measured at room temperature), but no tested crystal had a moment on a 4d or 5d metal."}, "notes": ["The indices and the reflectance, at normal incidence, hold well below the gap and above the vibrations, and the polarisability is by Clausius and Mossotti's relation. A single permittivity is a mean over directions, and the single index and the reflectance follow from the mean electronic permittivity. The principal indices are listed lowest first, and the birefringence is their spread.", "Tensors have x along a and y in the plane of a and b, and a Born tensor is that of the atom at its site's listed position, with a row for each direction of the field.", "The listed frequencies are harmonic, at Γ and transverse, with each degenerate set given once. Stability away from Γ wasn't calculated.", "The remaining notes are on the crystal's structure and ground state.", "r²SCAN can choose the wrong magnetic order, or give one to a crystal that really has none."], "caution": "Some of these results are doubtful; see the notes after them.", "structure": {"cell": {"a": 5.172, "c": 5.357}, "sites": [["Sr", "1a", 0, 0, 0], ["Rh", "2d", "1/3", "2/3", 0.5], ["O", "6k", 0.3725, 0, 0.3021]], "relaxed_in": "r²SCAN", "starting_structure": "a calculated one from the Alexandria database"}, "values": {"static_permittivity": 26.5, "electronic_permittivity": 20.4, "ionic_permittivity": 6.05, "refractive_index": 4.52, "principal_refractive_indices": [2.942, 5.127, 5.127], "birefringence": 2.185, "reflectance_below_the_gap": 0.406, "electronic_polarisability_Å3_per_formula_unit": 25.4, "static_permittivity_tensor": [[31.5, 0, 0], [0, 31.5, 0], [0, 0, 16.4]], "electronic_permittivity_tensor": [[26.3, 0, 0], [0, 26.3, 0], [0, 0, 8.65]], "born_charges_e": [{"site": "Sr", "mean": 2.83, "tensor": [[2.12, 0, 0], [0, 2.12, 0], [0, 0, 4.25]]}, {"site": "Rh", "mean": 3.65, "tensor": [[4.3, 0, 0], [0, 4.3, 0], [0, 0, 2.37]]}, {"site": "O", "mean": -1.69, "tensor": [[-0.85, 0, 0.45], [0, -2.72, 0], [-0.53, 0, -1.5]]}], "infrared_active_frequencies_cm-1": [121, 123, 241, 301, 517, 544, 562], "permittivity_that_each_adds": [2.09, 1.24, 0.09, 0.65, 0.46, 1.1, 0.42], "other_optical_frequencies_cm-1": [208, 240, 311, 316, 469, 520, 568, 582, 636], "highest_polar_longitudinal_frequency_cm-1": 603}, "ground_state": {"method": "r²SCAN", "program": "dft", "energy_above_hull_meV_per_atom": 34, "magnetic_order": "antiferromagnetic", "kind_of_order_is_decided_in_this_method": false}, "notes_on_the_results": {"notes": ["In r²SCAN the gap is under 0.3 eV, so the crystal was relaxed again in PBEsol+U, with a U of 3.5 eV on Rh. These results are for that crystal, and the structure that is given is the one from which it began. The new cell is 1.2% smaller, and its gap on the k-mesh is 0.26 eV.", "The k-mesh may be coarse for the vibrations. It wasn't refined further, since a small error in their forces would change the static permittivity by under 4%.", "The least direct gap is only 0.34 eV in PBEsol+U, whose gaps are usually too narrow, so the electronic permittivity and the figures that grow with it may be too large. In our tests r²SCAN's ε∞ was 7% above measurement in GaAs, but 29% in Cu₂O, whose band edge has d states.", "Of the 6.05 that the ions add to the mean permittivity, 2.09 comes from the vibration at 121 cm⁻¹ (kinetic energy 60% Sr and 34% O), 1.24 from that at 123 cm⁻¹ (77% Sr and 16% Rh) and 1.10 from that at 544 cm⁻¹ (92% O). The polar vibrations' mean frequency, weighted by what each adds and taken over inverse squares, is 158 cm⁻¹.", "The lowest optical vibration's kinetic energy is 60% Sr and 34% O, and the highest one's 100% O.", "With so narrow a gap the electronic permittivity can be far off.", "The structure's symmetry forbids piezoelectricity.", "A separate calculation in HSE06, on the structure that is given, gave a mean electronic permittivity of 12.98. HSE06 was usually the nearer to measurement in our tests on magnets, so this record's electronic permittivity and indices may be too high by more than its known error says. But with so narrow a gap HSE06's can be far off too.", "The remaining notes are on the crystal's structure and ground state.", "The magnetic order is undecided, since the states that were compared may fill their orbitals differently.", "In its magnetic order, a distortion strains the crystal by up to 1.6% and shifts atoms by up to 0.04 Å, which is averaged out in the structure that is given.", "Without a U, the gap in r²SCAN of a compound with moments on an open d shell can be several times too narrow.", "The ground state leaves out spin–orbit coupling, which is strong on Rh, and can change or remove the moments, and with them the order and any gap."]}, "run_times": {"this_property": ["PBEsol+U single point, 12 runs (18 atoms, spin-polarised): from 11 s (24 k-points, light settings) to 33 s (36 k-points) on 4 vCPUs (Intel Xeon), summing to 3.7 min.", "PBEsol+U single point, 2 runs (18 atoms, spin-polarised): 10 s (150 k-points) and 13 s (192 k-points) on 16 vCPUs (Intel Xeon).", "PBEsol+U search for the lowest filling of the orbitals, 2 runs (18 atoms, 12 k-points, spin-polarised, light settings): 8 to 22 s each on 4 vCPUs (Intel Xeon).", "PBEsol+U relaxation (18 atoms, 72 k-points, spin-polarised, 8 steps): 27 s on 16 vCPUs (Intel Xeon).", "PBEsol+U single point with band energies, 2 runs (18 atoms, 150 k-points, spin-polarised): 15 s (bands at 57 k-points) and 38 s (bands at 175 k-points) on 16 vCPUs (Intel Xeon).", "PBEsol+U DFPT Γ-point phonons, permittivity and Born charges with their ground state (18 atoms, 150 k-points, further k-points of its own for the field's response, spin-polarised): 4.7 min on 16 vCPUs (Intel Xeon).", "Together these used 2.0 vCPU-hours."]}}